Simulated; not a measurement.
{"material": "amorphous In₀.₈Y₀.₂O₁.₅ on GaN", "family": "amorphous insulators on GaN and silicon carbide", "design": {"channel": "GaN", "host": "In", "guest": "Y", "share": 0.2, "nitrogen": 0}, "what": "one periodic stack of amorphous In₀.₈Y₀.₂O₁.₅ and GaN(0001), with two interfaces", "formula": "Ga120In40Y10H18N120O84", "method": "Quenched from the melt with the learned potential PET-MAD, and partly relaxed in r²SCAN with the channel's inner planes held. The barriers use this stack's line-up, HSE06 edges for the channel, and dielectric-dependent PBE0 edges for the vibrating glass. The channel is two mirrored halves, whose backs are capped with hydrogen and face each other across a gap.", "check_against_measurements": {"summary": "Barriers for holes were compared with 18 photoemission values from three groups, mostly of simple oxides on GaN. A change of insulator within one group's values was 0.63 eV off, against 1.03 eV for predicting no change, but among the metal oxides alone it was hardly better than predicting no change. Barriers for electrons failed the same check (1.6 eV off, no better than no change), and oxynitrides, the interface's own dipole and the other properties are unchecked.", "properties": {"barrier for holes": {"bar": "missed, with an error in a change of 0.63 eV, where 0.5 was allowed and predicting no change gives 1.03", "least_change_taken_as_resolved": "0.65 eV"}}, "failed": {"barrier for electrons": "an error in a change of 1.63 eV, against a bar of 0.50 and 1.60 for predicting no change"}}, "known_limit": "Against 12 measured cases on GaN and SiC, ten of this method's conduction edges were within about 0.8 eV, as often high as low. MgO's was about 3 eV too low, and that of an oxide of Al and Ti 1.5 eV too high. So a change in the barrier for electrons between insulators was no better than predicting none.", "caveats": ["By our own rule, a cell is partly crystallised if its cations' strongest Bragg peak is over half a perfect crystal's. Glassy ones have 0.15 to 0.4 of it, and some lie between.", "The hybrid's gaps of these glasses can miss those of real films by about 2 eV either way. Silica's is 9.9 eV against a measured 8.9 (Afanas'ev and Stesmans, 2000), and MgO's barriers on GaN are 2.3 eV for holes and 0.1 for electrons, against a measured 1.2 and 2.8 (Supardan and colleagues, 2019)."], "quench_ps": 13.8, "partly_crystallised": false, "strongest_bragg_peak_of_the_cations": 0.259, "barriers_ev": {"electrons": -1.629, "holes": 1.554}, "r2scan_gap_at_one_k_point_ev": 1.099, "largest_force_left_ev_angstrom": 0.111, "structure_from_learned_potential": {"lattice_angstrom": [[9.567, 5.524, 0.0], [-9.567, 5.524, 0.0], [0.0, 0.0, 48.247]], "sites_fractional": [["Ga", 0.9967, 0.4994, 0.5808], ["Ga", 0.1682, 0.8329, 0.5814], ["Ga", 0.9998, 0.9976, 0.5816], ["Ga", 0.169, 0.3316, 0.5815], ["Ga", 0.3304, 0.6645, 0.5836], ["Ga", 0.3333, 0.1666, 0.5824], ["Ga", 0.4998, 0.5008, 0.5819], ["Ga", 0.6695, 0.8333, 0.58], ["Ga", 0.4997, 0.9982, 0.5812], ["Ga", 0.6661, 0.3326, 0.5829], ["Ga", 0.83, 0.6624, 0.5819], ["Ga", 0.8347, 0.1658, 0.582], ["N", 0.1661, 0.6657, 0.5685], ["N", 0.334, 0.0012, 0.5683], ["N", 0.1668, 0.1634, 0.5684], ["N", 0.3329, 0.4995, 0.5684], ["N", 0.4992, 0.8311, 0.5685], ["N", 0.4994, 0.3324, 0.569], ["N", 0.6664, 0.6645, 0.5676], ["N", 0.836, 0.0009, 0.5679], ["N", 0.6677, 0.1668, 0.5688], ["N", 0.8291, 0.4968, 0.5677], ["N", 0.9986, 0.8304, 0.5686], ["N", 0.0013, 0.3324, 0.5684], ["Ga", 0.1671, 0.6666, 0.5281], ["Ga", 0.3334, 0.0005, 0.528], ["Ga", 0.1669, 0.1662, 0.528], ["Ga", 0.3335, 0.5003, 0.5282], ["Ga", 0.4993, 0.8326, 0.5281], ["Ga", 0.5001, 0.3333, 0.5284], ["Ga", 0.6667, 0.6659, 0.5277], ["Ga", 0.834, 0.0005, 0.5277], ["Ga", 0.6671, 0.1672, 0.5283], ["Ga", 0.8324, 0.4994, 0.5278], ["Ga", 0.9996, 0.8327, 0.5282], ["Ga", 0.0003, 0.333, 0.5281], ["N", 0.0, 0.5, 0.5144], ["N", 0.1667, 0.8333, 0.5144], ["N", 0.0, 0.0, 0.5144], ["N", 0.1667, 0.3333, 0.5144], ["N", 0.3333, 0.6667, 0.5144], ["N", 0.3333, 0.1667, 0.5144], ["N", 0.5, 0.5, 0.5144], ["N", 0.6667, 0.8333, 0.5144], ["N", 0.5, 0.0, 0.5144], ["N", 0.6667, 0.3333, 0.5144], ["N", 0.8333, 0.6667, 0.5144], ["N", 0.8333, 0.1667, 0.5144], ["Ga", 0.0, 0.5, 0.4739], ["Ga", 0.1667, 0.8333, 0.4739], ["Ga", 0.0, 0.0, 0.4739], ["Ga", 0.1667, 0.3333, 0.4739], ["Ga", 0.3333, 0.6667, 0.4739], ["Ga", 0.3333, 0.1667, 0.4739], ["Ga", 0.5, 0.5, 0.4739], ["Ga", 0.6667, 0.8333, 0.4739], ["Ga", 0.5, 0.0, 0.4739], ["Ga", 0.6667, 0.3333, 0.4739], ["Ga", 0.8333, 0.6667, 0.4739], ["Ga", 0.8333, 0.1667, 0.4739], ["N", 0.1667, 0.6667, 0.4606], ["N", 0.3333, 1.0, 0.4606], ["N", 0.1667, 0.1667, 0.4606], ["N", 0.3333, 0.5, 0.4606], ["N", 0.5, 0.8333, 0.4606], ["N", 0.5, 0.3333, 0.4606], ["N", 0.6667, 0.6667, 0.4606], ["N", 0.8333, 1.0, 0.4606], ["N", 0.6667, 0.1667, 0.4606], ["N", 0.8333, 0.5, 0.4606], ["N", 0.0, 0.8333, 0.4606], ["N", 1.0, 0.3333, 0.4606], ["Ga", 0.1667, 0.6667, 0.42], ["Ga", 0.3333, 1.0, 0.42], ["Ga", 0.1667, 0.1667, 0.42], ["Ga", 0.3333, 0.5, 0.42], ["Ga", 0.5, 0.8333, 0.42], ["Ga", 0.5, 0.3333, 0.42], ["Ga", 0.6667, 0.6667, 0.42], ["Ga", 0.8333, 1.0, 0.42], ["Ga", 0.6667, 0.1667, 0.42], ["Ga", 0.8333, 0.5, 0.42], ["Ga", 0.0, 0.8333, 0.42], ["Ga", 1.0, 0.3333, 0.42], ["N", 0.0, 0.5, 0.4068], ["N", 0.1667, 0.8333, 0.4068], ["N", 0.0, 0.0, 0.4068], ["N", 0.1667, 0.3333, 0.4068], ["N", 0.3333, 0.6667, 0.4068], ["N", 0.3333, 0.1667, 0.4068], ["N", 0.5, 0.5, 0.4068], ["N", 0.6667, 0.8333, 0.4068], ["N", 0.5, 0.0, 0.4068], ["N", 0.6667, 0.3333, 0.4068], ["N", 0.8333, 0.6667, 0.4068], ["N", 0.8333, 0.1667, 0.4068], ["Ga", 0.0, 0.5, 0.3662], ["Ga", 0.1667, 0.8333, 0.3662], ["Ga", 0.0, 0.0, 0.3662], ["Ga", 0.1667, 0.3333, 0.3662], ["Ga", 0.3333, 0.6667, 0.3662], ["Ga", 0.3333, 0.1667, 0.3662], ["Ga", 0.5, 0.5, 0.3662], ["Ga", 0.6667, 0.8333, 0.3662], ["Ga", 0.5, 0.0, 0.3662], ["Ga", 0.6667, 0.3333, 0.3662], ["Ga", 0.8333, 0.6667, 0.3662], ["Ga", 0.8333, 0.1667, 0.3662], ["N", 0.1667, 0.6667, 0.3529], ["N", 0.3333, 1.0, 0.3529], ["N", 0.1667, 0.1667, 0.3529], ["N", 0.3333, 0.5, 0.3529], ["N", 0.5, 0.8333, 0.3529], ["N", 0.5, 0.3333, 0.3529], ["N", 0.6667, 0.6667, 0.3529], ["N", 0.8333, 1.0, 0.3529], ["N", 0.6667, 0.1667, 0.3529], ["N", 0.8333, 0.5, 0.3529], ["N", 0.0, 0.8333, 0.3529], ["N", 1.0, 0.3333, 0.3529], ["H", 0.3333, 1.0, 0.3318], ["H", 0.1667, 0.1667, 0.3318], ["H", 0.3333, 0.5, 0.3318], ["H", 0.5, 0.8333, 0.3318], ["H", 0.6667, 0.6667, 0.3318], ["H", 0.6667, 0.1667, 0.3318], ["H", 0.8333, 0.5, 0.3318], ["H", 0.0, 0.8333, 0.3318], ["H", 1.0, 0.3333, 0.3318], ["Ga", 0.9995, 0.4985, 0.0006], ["Ga", 0.171, 0.8329, 0.0004], ["Ga", 0.0007, 0.9997, 0.9994], ["Ga", 0.1713, 0.33, 0.0006], ["Ga", 0.329, 0.6605, 0.998], ["Ga", 0.3311, 0.1615, 0.9999], ["Ga", 0.5034, 0.5007, 0.9987], ["Ga", 0.6678, 0.8331, 0.998], ["Ga", 0.4996, 0.9975, 0.999], ["Ga", 0.6681, 0.3374, 0.0015], ["Ga", 0.8414, 0.6682, 0.9979], ["Ga", 0.8345, 0.1685, 0.9981], ["N", 0.167, 0.6646, 0.0135], ["N", 0.3364, 0.9989, 0.0136], ["N", 0.1657, 0.1622, 0.0141], ["N", 0.337, 0.4999, 0.013], ["N", 0.4992, 0.8295, 0.012], ["N", 0.4971, 0.3316, 0.0133], ["N", 0.6723, 0.6683, 0.0116], ["N", 0.8329, 0.0004, 0.0121], ["N", 0.6674, 0.1665, 0.0125], ["N", 0.836, 0.5026, 0.0141], ["N", 0.0028, 0.8342, 0.0129], ["N", 0.0018, 0.3314, 0.0129], ["Ga", 0.1672, 0.6665, 0.0535], ["Ga", 0.3341, 0.0001, 0.0537], ["Ga", 0.1665, 0.1658, 0.0539], ["Ga", 0.3343, 0.5006, 0.0532], ["Ga", 0.4998, 0.8325, 0.0527], ["Ga", 0.4991, 0.3332, 0.0535], ["Ga", 0.6678, 0.667, 0.0526], ["Ga", 0.8332, 0.0001, 0.0529], ["Ga", 0.6669, 0.1662, 0.0532], ["Ga", 0.8341, 0.5011, 0.0539], ["Ga", 0.0001, 0.8332, 0.0532], ["Ga", 0.0, 0.3327, 0.0533], ["N", 0.0, 0.5, 0.0671], ["N", 0.1667, 0.8333, 0.0671], ["N", 0.0, 0.0, 0.0671], ["N", 0.1667, 0.3333, 0.0671], ["N", 0.3333, 0.6667, 0.0671], ["N", 0.3333, 0.1667, 0.0671], ["N", 0.5, 0.5, 0.0671], ["N", 0.6667, 0.8333, 0.0671], ["N", 0.5, 0.0, 0.0671], ["N", 0.6667, 0.3333, 0.0671], ["N", 0.8333, 0.6667, 0.0671], ["N", 0.8333, 0.1667, 0.0671], ["Ga", 0.0, 0.5, 0.1077], ["Ga", 0.1667, 0.8333, 0.1077], ["Ga", 0.0, 0.0, 0.1077], ["Ga", 0.1667, 0.3333, 0.1077], ["Ga", 0.3333, 0.6667, 0.1077], ["Ga", 0.3333, 0.1667, 0.1077], ["Ga", 0.5, 0.5, 0.1077], ["Ga", 0.6667, 0.8333, 0.1077], ["Ga", 0.5, 0.0, 0.1077], ["Ga", 0.6667, 0.3333, 0.1077], ["Ga", 0.8333, 0.6667, 0.1077], ["Ga", 0.8333, 0.1667, 0.1077], ["N", 0.1667, 0.6667, 0.1209], ["N", 0.3333, 1.0, 0.1209], ["N", 0.1667, 0.1667, 0.1209], ["N", 0.3333, 0.5, 0.1209], ["N", 0.5, 0.8333, 0.1209], ["N", 0.5, 0.3333, 0.1209], ["N", 0.6667, 0.6667, 0.1209], ["N", 0.8333, 1.0, 0.1209], ["N", 0.6667, 0.1667, 0.1209], ["N", 0.8333, 0.5, 0.1209], ["N", 0.0, 0.8333, 0.1209], ["N", 1.0, 0.3333, 0.1209], ["Ga", 0.1667, 0.6667, 0.1615], ["Ga", 0.3333, 1.0, 0.1615], ["Ga", 0.1667, 0.1667, 0.1615], ["Ga", 0.3333, 0.5, 0.1615], ["Ga", 0.5, 0.8333, 0.1615], ["Ga", 0.5, 0.3333, 0.1615], ["Ga", 0.6667, 0.6667, 0.1615], ["Ga", 0.8333, 1.0, 0.1615], ["Ga", 0.6667, 0.1667, 0.1615], ["Ga", 0.8333, 0.5, 0.1615], ["Ga", 0.0, 0.8333, 0.1615], ["Ga", 1.0, 0.3333, 0.1615], ["N", 0.0, 0.5, 0.1748], ["N", 0.1667, 0.8333, 0.1748], ["N", 0.0, 0.0, 0.1748], ["N", 0.1667, 0.3333, 0.1748], ["N", 0.3333, 0.6667, 0.1748], ["N", 0.3333, 0.1667, 0.1748], ["N", 0.5, 0.5, 0.1748], ["N", 0.6667, 0.8333, 0.1748], ["N", 0.5, 0.0, 0.1748], ["N", 0.6667, 0.3333, 0.1748], ["N", 0.8333, 0.6667, 0.1748], ["N", 0.8333, 0.1667, 0.1748], ["Ga", 0.0, 0.5, 0.2153], ["Ga", 0.1667, 0.8333, 0.2153], ["Ga", 0.0, 0.0, 0.2153], ["Ga", 0.1667, 0.3333, 0.2153], ["Ga", 0.3333, 0.6667, 0.2153], ["Ga", 0.3333, 0.1667, 0.2153], ["Ga", 0.5, 0.5, 0.2153], ["Ga", 0.6667, 0.8333, 0.2153], ["Ga", 0.5, 0.0, 0.2153], ["Ga", 0.6667, 0.3333, 0.2153], ["Ga", 0.8333, 0.6667, 0.2153], ["Ga", 0.8333, 0.1667, 0.2153], ["N", 0.1667, 0.6667, 0.2286], ["N", 0.3333, 1.0, 0.2286], ["N", 0.1667, 0.1667, 0.2286], ["N", 0.3333, 0.5, 0.2286], ["N", 0.5, 0.8333, 0.2286], ["N", 0.5, 0.3333, 0.2286], ["N", 0.6667, 0.6667, 0.2286], ["N", 0.8333, 1.0, 0.2286], ["N", 0.6667, 0.1667, 0.2286], ["N", 0.8333, 0.5, 0.2286], ["N", 0.0, 0.8333, 0.2286], ["N", 1.0, 0.3333, 0.2286], ["H", 0.3333, 1.0, 0.2497], ["H", 0.1667, 0.1667, 0.2497], ["H", 0.3333, 0.5, 0.2497], ["H", 0.5, 0.8333, 0.2497], ["H", 0.6667, 0.6667, 0.2497], ["H", 0.6667, 0.1667, 0.2497], ["H", 0.8333, 0.5, 0.2497], ["H", 0.0, 0.8333, 0.2497], ["H", 1.0, 0.3333, 0.2497], ["Y", 0.0294, 0.3612, 0.6434], ["O", 0.2545, 0.399, 0.9068], ["In", 0.7924, 0.0849, 0.8787], ["O", 0.8772, 0.8394, 0.7754], ["Y", 0.911, 0.4203, 0.7669], ["In", 0.9987, 0.8096, 0.6417], ["O", 0.6422, 0.9508, 0.6634], ["O", 0.8739, 0.3876, 0.7205], ["O", 0.5922, 0.537, 0.7388], ["O", 0.3083, 0.3127, 0.6767], ["O", 0.9238, 0.6032, 0.7914], ["O", 0.7827, 0.3958, 0.9054], ["O", 0.5022, 0.1584, 0.669], ["In", 0.5354, 0.3739, 0.7685], ["O", 0.5049, 0.5084, 0.62], ["O", 0.9855, 0.1568, 0.6671], ["In", 0.2833, 0.563, 0.881], ["O", 0.4052, 0.6719, 0.7743], ["O", 0.0628, 0.8064, 0.9097], ["In", 0.5077, 0.6883, 0.6378], ["O", 0.4516, 0.7476, 0.8986], ["In", 0.1535, 0.9812, 0.9393], ["O", 0.1136, 0.4557, 0.6856], ["In", 0.4812, 0.8129, 0.9417], ["O", 0.0806, 0.4273, 0.7936], ["In", 0.2047, 0.1218, 0.8155], ["O", 0.865, 0.8296, 0.6734], ["O", 0.1652, 0.3153, 0.6194], ["Y", 0.3587, 0.3273, 0.9368], ["O", 0.6685, 0.8439, 0.9589], ["O", 0.999, 0.4911, 0.9625], ["O", 0.8391, 0.1774, 0.959], ["Y", 0.4693, 0.9344, 0.8722], ["O", 0.1189, 0.9288, 0.8375], ["O", 0.5183, 0.6302, 0.6786], ["O", 0.1809, 0.8358, 0.9624], ["O", 0.6257, 0.0298, 0.9057], ["O", 0.1444, 0.0801, 0.9022], ["O", 0.9937, 0.1148, 0.8045], ["O", 0.1873, 0.3218, 0.9631], ["O", 0.3465, 0.3574, 0.7902], ["O", 0.3282, 0.6594, 0.6213], ["O", 0.9747, 0.4818, 0.6181], ["In", 0.9791, 0.051, 0.7625], ["In", 0.1347, 0.7543, 0.8248], ["O", 0.9933, 0.9922, 0.9608], ["O", 0.1089, 0.5552, 0.9058], ["In", 0.024, 0.5793, 0.7047], ["O", 0.6768, 0.3551, 0.964], ["O", 0.8349, 0.6507, 0.6199], ["In", 0.1316, 0.2339, 0.8795], ["O", 0.798, 0.8906, 0.8989], ["Y", 0.9281, 0.2297, 0.7061], ["In", 0.6943, 0.5187, 0.9391], ["In", 0.7975, 0.6057, 0.8236], ["O", 0.212, 0.8209, 0.7852], ["In", 0.6894, 0.0996, 0.7625], ["Y", 0.9944, 0.8916, 0.8772], ["O", 0.4542, 0.1888, 0.7983], ["In", 0.3424, 0.0437, 0.7647], ["O", 0.6326, 0.4145, 0.8407], ["In", 0.2529, 0.4591, 0.7725], ["O", 0.313, 0.1456, 0.9621], ["O", 0.5168, 0.5003, 0.9603], ["O", 0.3306, 0.7868, 0.8381], ["O", 0.7052, 0.8202, 0.7255], ["In", 0.7114, 0.6526, 0.7019], ["In", 0.0485, 0.6626, 0.9387], ["Y", 0.6464, 0.2793, 0.7086], ["In", 0.4736, 0.8273, 0.8063], ["O", 0.3337, 0.1741, 0.6219], ["O", 0.676, 0.3025, 0.7564], ["In", 0.654, 0.7168, 0.7648], ["O", 0.9045, 0.1857, 0.7516], ["O", 0.1682, 0.9887, 0.6677], ["In", 0.339, 0.002, 0.6432], ["In", 0.1592, 0.1608, 0.6461], ["O", 0.8668, 0.6679, 0.9593], ["In", 0.5859, 0.8808, 0.7031], ["O", 0.3154, 0.6499, 0.96], ["O", 0.1965, 0.8897, 0.7328], ["O", 0.6217, 0.5625, 0.7974], ["O", 0.4549, 0.5969, 0.8532], ["O", 0.3757, 0.7399, 0.7106], ["Y", 0.4968, 0.3589, 0.6496], ["In", 0.8149, 0.9369, 0.8226], ["Y", 0.0638, 0.3709, 0.9376], ["O", 0.9508, 0.1932, 0.9081], ["In", 0.8275, 0.9746, 0.6459], ["O", 0.677, 0.4661, 0.6797], ["O", 0.0545, 0.0787, 0.7203], ["In", 0.8435, 0.0062, 0.938], ["O", 0.1047, 0.5913, 0.7443], ["O", 0.4261, 0.2137, 0.7341], ["O", 0.6566, 0.3284, 0.6219], ["O", 0.6869, 0.8274, 0.6176], ["O", 0.106, 0.4065, 0.8581], ["O", 0.476, 0.955, 0.7678], ["In", 0.321, 0.5319, 0.6976], ["In", 0.9751, 0.2781, 0.8242], ["In", 0.042, 0.8956, 0.7031], ["O", 0.4959, 0.0035, 0.6192], ["O", 0.4919, 0.2496, 0.9175], ["O", 0.9985, 0.653, 0.6682], ["O", 0.8203, 0.2653, 0.8535], ["O", 0.7901, 0.7653, 0.8464], ["O", 0.5067, 0.9964, 0.9605], ["In", 0.5952, 0.3414, 0.8824], ["O", 0.9993, 0.9896, 0.6208], ["In", 0.9459, 0.4567, 0.8764], ["O", 0.6373, 0.9383, 0.8459], ["In", 0.6273, 0.2233, 0.8251], ["Y", 0.6426, 0.1887, 0.9371], ["In", 0.3013, 0.7641, 0.7488], ["In", 0.0214, 0.7741, 0.7629], ["In", 0.8286, 0.4896, 0.6458], ["O", 0.6215, 0.5396, 0.8998], ["O", 0.9518, 0.0768, 0.8559], ["O", 0.1661, 0.0553, 0.7746], ["O", 0.8349, 0.1563, 0.6205], ["In", 0.6621, 0.1432, 0.6442], ["O", 0.7788, 0.2258, 0.7991], ["O", 0.8204, 0.3026, 0.6686], ["In", 0.6261, 0.713, 0.881], ["O", 0.5141, 0.1395, 0.8604], ["O", 0.1768, 0.8493, 0.6194], ["O", 0.6736, 0.8982, 0.789], ["In", 0.2662, 0.2278, 0.7166], ["O", 0.6763, 0.0915, 0.7172], ["O", 0.965, 0.6206, 0.8501], ["O", 0.2436, 0.3939, 0.7316], ["O", 0.9161, 0.6997, 0.7225], ["In", 0.4521, 0.4425, 0.8284], ["O", 0.2803, 0.2667, 0.8468]]}, "structure_after_r2scan": {"lattice_angstrom": [[9.567, 5.524, 0.0], [-9.567, 5.524, 0.0], [0.0, 0.0, 48.247]], "sites_fractional": [["Ga", 0.9978, 0.5007, 0.5807], ["Ga", 0.1699, 0.8347, 0.5817], ["Ga", 0.0018, 0.9999, 0.5813], ["Ga", 0.17, 0.3337, 0.5812], ["Ga", 0.3292, 0.6641, 0.5833], ["Ga", 0.3346, 0.1682, 0.5821], ["Ga", 0.501, 0.5018, 0.5814], ["Ga", 0.6699, 0.836, 0.581], ["Ga", 0.5015, 0.9993, 0.5822], ["Ga", 0.6676, 0.3345, 0.5823], ["Ga", 0.8325, 0.6651, 0.5819], ["Ga", 0.8369, 0.1684, 0.5819], ["N", 0.1668, 0.6675, 0.5685], ["N", 0.3365, 0.0027, 0.5687], ["N", 0.1684, 0.1655, 0.5684], ["N", 0.3347, 0.5012, 0.5682], ["N", 0.4992, 0.832, 0.5691], ["N", 0.5008, 0.334, 0.5689], ["N", 0.6682, 0.6681, 0.5683], ["N", 0.8365, 0.0018, 0.5683], ["N", 0.6684, 0.1676, 0.5691], ["N", 0.8305, 0.4992, 0.5678], ["N", 0.0009, 0.8327, 0.5688], ["N", 0.0025, 0.3344, 0.5682], ["Ga", 0.1672, 0.6669, 0.528], ["Ga", 0.3339, 0.0006, 0.5281], ["Ga", 0.1671, 0.1666, 0.5278], ["Ga", 0.3336, 0.5006, 0.528], ["Ga", 0.4993, 0.8328, 0.5283], ["Ga", 0.5002, 0.3335, 0.5281], ["Ga", 0.667, 0.6668, 0.5279], ["Ga", 0.8338, 0.0004, 0.5278], ["Ga", 0.6669, 0.1669, 0.5283], ["Ga", 0.8326, 0.4999, 0.5277], ["Ga", 0.0, 0.833, 0.5281], ["Ga", 0.0004, 0.3334, 0.5279], ["N", 0.0, 0.5, 0.5144], ["N", 0.1667, 0.8333, 0.5144], ["N", 0.0, 0.0, 0.5144], ["N", 0.1667, 0.3333, 0.5144], ["N", 0.3333, 0.6667, 0.5144], ["N", 0.3333, 0.1667, 0.5144], ["N", 0.5, 0.5, 0.5144], ["N", 0.6667, 0.8333, 0.5144], ["N", 0.5, 0.0, 0.5144], ["N", 0.6667, 0.3333, 0.5144], ["N", 0.8333, 0.6667, 0.5144], ["N", 0.8333, 0.1667, 0.5144], ["Ga", 0.0, 0.5, 0.4739], ["Ga", 0.1667, 0.8333, 0.4739], ["Ga", 0.0, 0.0, 0.4739], ["Ga", 0.1667, 0.3333, 0.4739], ["Ga", 0.3333, 0.6667, 0.4739], ["Ga", 0.3333, 0.1667, 0.4739], ["Ga", 0.5, 0.5, 0.4739], ["Ga", 0.6667, 0.8333, 0.4739], ["Ga", 0.5, 0.0, 0.4739], ["Ga", 0.6667, 0.3333, 0.4739], ["Ga", 0.8333, 0.6667, 0.4739], ["Ga", 0.8333, 0.1667, 0.4739], ["N", 0.1667, 0.6667, 0.4606], ["N", 0.3333, 1.0, 0.4606], ["N", 0.1667, 0.1667, 0.4606], ["N", 0.3333, 0.5, 0.4606], ["N", 0.5, 0.8333, 0.4606], ["N", 0.5, 0.3333, 0.4606], ["N", 0.6667, 0.6667, 0.4606], ["N", 0.8333, 1.0, 0.4606], ["N", 0.6667, 0.1667, 0.4606], ["N", 0.8333, 0.5, 0.4606], ["N", 0.0, 0.8333, 0.4606], ["N", 1.0, 0.3333, 0.4606], ["Ga", 0.1667, 0.6667, 0.42], ["Ga", 0.3333, 1.0, 0.42], ["Ga", 0.1667, 0.1667, 0.42], ["Ga", 0.3333, 0.5, 0.42], ["Ga", 0.5, 0.8333, 0.42], ["Ga", 0.5, 0.3333, 0.42], ["Ga", 0.6667, 0.6667, 0.42], ["Ga", 0.8333, 1.0, 0.42], ["Ga", 0.6667, 0.1667, 0.42], ["Ga", 0.8333, 0.5, 0.42], ["Ga", 0.0, 0.8333, 0.42], ["Ga", 1.0, 0.3333, 0.42], ["N", 0.0, 0.5, 0.4068], ["N", 0.1667, 0.8333, 0.4068], ["N", 0.0, 0.0, 0.4068], ["N", 0.1667, 0.3333, 0.4068], ["N", 0.3333, 0.6667, 0.4068], ["N", 0.3333, 0.1667, 0.4068], ["N", 0.5, 0.5, 0.4068], ["N", 0.6667, 0.8333, 0.4068], ["N", 0.5, 0.0, 0.4068], ["N", 0.6667, 0.3333, 0.4068], ["N", 0.8333, 0.6667, 0.4068], ["N", 0.8333, 0.1667, 0.4068], ["Ga", 0.0, 0.5, 0.3662], ["Ga", 0.1667, 0.8333, 0.3662], ["Ga", 0.0, 0.0, 0.3662], ["Ga", 0.1667, 0.3333, 0.3662], ["Ga", 0.3333, 0.6667, 0.3662], ["Ga", 0.3333, 0.1667, 0.3662], ["Ga", 0.5, 0.5, 0.3662], ["Ga", 0.6667, 0.8333, 0.3662], ["Ga", 0.5, 0.0, 0.3662], ["Ga", 0.6667, 0.3333, 0.3662], ["Ga", 0.8333, 0.6667, 0.3662], ["Ga", 0.8333, 0.1667, 0.3662], ["N", 0.1667, 0.6667, 0.3529], ["N", 0.3333, 1.0, 0.3529], ["N", 0.1667, 0.1667, 0.3529], ["N", 0.3333, 0.5, 0.3529], ["N", 0.5, 0.8333, 0.3529], ["N", 0.5, 0.3333, 0.3529], ["N", 0.6667, 0.6667, 0.3529], ["N", 0.8333, 1.0, 0.3529], ["N", 0.6667, 0.1667, 0.3529], ["N", 0.8333, 0.5, 0.3529], ["N", 0.0, 0.8333, 0.3529], ["N", 1.0, 0.3333, 0.3529], ["H", 0.3333, 1.0, 0.3318], ["H", 0.1667, 0.1667, 0.3318], ["H", 0.3333, 0.5, 0.3318], ["H", 0.5, 0.8333, 0.3318], ["H", 0.6667, 0.6667, 0.3318], ["H", 0.6667, 0.1667, 0.3318], ["H", 0.8333, 0.5, 0.3318], ["H", 0.0, 0.8333, 0.3318], ["H", 1.0, 0.3333, 0.3318], ["Ga", 0.9975, 0.5013, 0.9995], ["Ga", 0.1671, 0.8315, 0.9995], ["Ga", 0.9994, 0.9997, 0.001], ["Ga", 0.1692, 0.3296, 0.9994], ["Ga", 0.3266, 0.6592, 0.9996], ["Ga", 0.3326, 0.164, 0.9998], ["Ga", 0.4997, 0.4995, 0.9989], ["Ga", 0.6645, 0.8307, 0.9996], ["Ga", 0.4963, 0.9962, 0.9998], ["Ga", 0.6684, 0.3412, 0.0025], ["Ga", 0.8374, 0.6687, 0.9984], ["Ga", 0.8325, 0.1685, 0.9989], ["N", 0.1654, 0.6655, 0.0134], ["N", 0.3328, 0.9982, 0.0132], ["N", 0.1666, 0.1643, 0.0137], ["N", 0.3337, 0.498, 0.0132], ["N", 0.4966, 0.829, 0.0124], ["N", 0.4962, 0.3325, 0.0136], ["N", 0.6686, 0.6663, 0.0121], ["N", 0.8306, 0.9999, 0.0125], ["N", 0.6646, 0.1668, 0.0125], ["N", 0.8369, 0.5056, 0.0144], ["N", 0.0008, 0.8335, 0.0131], ["N", 0.001, 0.3335, 0.012], ["Ga", 0.1665, 0.6666, 0.0536], ["Ga", 0.3331, 0.9998, 0.0536], ["Ga", 0.167, 0.1668, 0.0538], ["Ga", 0.3336, 0.4997, 0.0535], ["Ga", 0.4992, 0.8324, 0.0534], ["Ga", 0.4987, 0.3333, 0.0538], ["Ga", 0.6672, 0.6663, 0.0531], ["Ga", 0.8329, 0.0002, 0.0535], ["Ga", 0.6664, 0.1663, 0.0535], ["Ga", 0.8348, 0.5018, 0.0542], ["Ga", 0.9999, 0.8328, 0.0535], ["Ga", 0.0004, 0.3337, 0.053], ["N", 0.0, 0.5, 0.0671], ["N", 0.1667, 0.8333, 0.0671], ["N", 0.0, 0.0, 0.0671], ["N", 0.1667, 0.3333, 0.0671], ["N", 0.3333, 0.6667, 0.0671], ["N", 0.3333, 0.1667, 0.0671], ["N", 0.5, 0.5, 0.0671], ["N", 0.6667, 0.8333, 0.0671], ["N", 0.5, 0.0, 0.0671], ["N", 0.6667, 0.3333, 0.0671], ["N", 0.8333, 0.6667, 0.0671], ["N", 0.8333, 0.1667, 0.0671], ["Ga", 0.0, 0.5, 0.1077], ["Ga", 0.1667, 0.8333, 0.1077], ["Ga", 0.0, 0.0, 0.1077], ["Ga", 0.1667, 0.3333, 0.1077], ["Ga", 0.3333, 0.6667, 0.1077], ["Ga", 0.3333, 0.1667, 0.1077], ["Ga", 0.5, 0.5, 0.1077], ["Ga", 0.6667, 0.8333, 0.1077], ["Ga", 0.5, 0.0, 0.1077], ["Ga", 0.6667, 0.3333, 0.1077], ["Ga", 0.8333, 0.6667, 0.1077], ["Ga", 0.8333, 0.1667, 0.1077], ["N", 0.1667, 0.6667, 0.1209], ["N", 0.3333, 1.0, 0.1209], ["N", 0.1667, 0.1667, 0.1209], ["N", 0.3333, 0.5, 0.1209], ["N", 0.5, 0.8333, 0.1209], ["N", 0.5, 0.3333, 0.1209], ["N", 0.6667, 0.6667, 0.1209], ["N", 0.8333, 1.0, 0.1209], ["N", 0.6667, 0.1667, 0.1209], ["N", 0.8333, 0.5, 0.1209], ["N", 0.0, 0.8333, 0.1209], ["N", 1.0, 0.3333, 0.1209], ["Ga", 0.1667, 0.6667, 0.1615], ["Ga", 0.3333, 1.0, 0.1615], ["Ga", 0.1667, 0.1667, 0.1615], ["Ga", 0.3333, 0.5, 0.1615], ["Ga", 0.5, 0.8333, 0.1615], ["Ga", 0.5, 0.3333, 0.1615], ["Ga", 0.6667, 0.6667, 0.1615], ["Ga", 0.8333, 1.0, 0.1615], ["Ga", 0.6667, 0.1667, 0.1615], ["Ga", 0.8333, 0.5, 0.1615], ["Ga", 0.0, 0.8333, 0.1615], ["Ga", 1.0, 0.3333, 0.1615], ["N", 0.0, 0.5, 0.1748], ["N", 0.1667, 0.8333, 0.1748], ["N", 0.0, 0.0, 0.1748], ["N", 0.1667, 0.3333, 0.1748], ["N", 0.3333, 0.6667, 0.1748], ["N", 0.3333, 0.1667, 0.1748], ["N", 0.5, 0.5, 0.1748], ["N", 0.6667, 0.8333, 0.1748], ["N", 0.5, 0.0, 0.1748], ["N", 0.6667, 0.3333, 0.1748], ["N", 0.8333, 0.6667, 0.1748], ["N", 0.8333, 0.1667, 0.1748], ["Ga", 0.0, 0.5, 0.2153], ["Ga", 0.1667, 0.8333, 0.2153], ["Ga", 0.0, 0.0, 0.2153], ["Ga", 0.1667, 0.3333, 0.2153], ["Ga", 0.3333, 0.6667, 0.2153], ["Ga", 0.3333, 0.1667, 0.2153], ["Ga", 0.5, 0.5, 0.2153], ["Ga", 0.6667, 0.8333, 0.2153], ["Ga", 0.5, 0.0, 0.2153], ["Ga", 0.6667, 0.3333, 0.2153], ["Ga", 0.8333, 0.6667, 0.2153], ["Ga", 0.8333, 0.1667, 0.2153], ["N", 0.1667, 0.6667, 0.2286], ["N", 0.3333, 1.0, 0.2286], ["N", 0.1667, 0.1667, 0.2286], ["N", 0.3333, 0.5, 0.2286], ["N", 0.5, 0.8333, 0.2286], ["N", 0.5, 0.3333, 0.2286], ["N", 0.6667, 0.6667, 0.2286], ["N", 0.8333, 1.0, 0.2286], ["N", 0.6667, 0.1667, 0.2286], ["N", 0.8333, 0.5, 0.2286], ["N", 0.0, 0.8333, 0.2286], ["N", 1.0, 0.3333, 0.2286], ["H", 0.3333, 1.0, 0.2497], ["H", 0.1667, 0.1667, 0.2497], ["H", 0.3333, 0.5, 0.2497], ["H", 0.5, 0.8333, 0.2497], ["H", 0.6667, 0.6667, 0.2497], ["H", 0.6667, 0.1667, 0.2497], ["H", 0.8333, 0.5, 0.2497], ["H", 0.0, 0.8333, 0.2497], ["H", 1.0, 0.3333, 0.2497], ["Y", 0.0496, 0.3847, 0.6444], ["O", 0.2967, 0.4583, 0.9048], ["In", 0.8259, 0.1391, 0.8822], ["O", 0.9011, 0.8638, 0.7764], ["Y", 0.9078, 0.4227, 0.7656], ["In", 0.0032, 0.8193, 0.6419], ["O", 0.7042, 0.0182, 0.6718], ["O", 0.8751, 0.389, 0.72], ["O", 0.6062, 0.5646, 0.7397], ["O", 0.3201, 0.3313, 0.6762], ["O", 0.8988, 0.5946, 0.788], ["O", 0.8295, 0.4814, 0.9061], ["O", 0.5086, 0.167, 0.6692], ["In", 0.544, 0.3987, 0.7681], ["O", 0.5084, 0.5084, 0.6199], ["O", 0.0007, 0.1759, 0.6667], ["In", 0.3075, 0.6185, 0.8776], ["O", 0.3918, 0.6863, 0.7814], ["O", 0.0563, 0.8396, 0.9099], ["In", 0.5013, 0.6781, 0.6368], ["O", 0.4802, 0.7871, 0.8994], ["In", 0.155, 0.9947, 0.9408], ["O", 0.1323, 0.4873, 0.6853], ["In", 0.4743, 0.8073, 0.9429], ["O", 0.0808, 0.4347, 0.7913], ["In", 0.2403, 0.1653, 0.8154], ["O", 0.8707, 0.8445, 0.6734], ["O", 0.1708, 0.3241, 0.6191], ["Y", 0.3514, 0.3274, 0.9341], ["O", 0.659, 0.8352, 0.9604], ["O", 0.0021, 0.5094, 0.9612], ["O", 0.8192, 0.1643, 0.96], ["Y", 0.4968, 0.9797, 0.8739], ["O", 0.1555, 0.9798, 0.8404], ["O", 0.5284, 0.6727, 0.6799], ["O", 0.1656, 0.8326, 0.9613], ["O", 0.6513, 0.081, 0.9056], ["O", 0.1694, 0.1357, 0.9052], ["O", 0.006, 0.1403, 0.8054], ["O", 0.1863, 0.3264, 0.9615], ["O", 0.3696, 0.3913, 0.792], ["O", 0.3194, 0.6491, 0.6214], ["O", 0.9791, 0.4889, 0.6181], ["In", 0.9941, 0.0748, 0.763], ["In", 0.1656, 0.8024, 0.8286], ["O", 0.9955, 0.0014, 0.9625], ["O", 0.1459, 0.618, 0.9041], ["In", 0.0238, 0.5835, 0.7044], ["O", 0.6864, 0.3693, 0.9654], ["O", 0.837, 0.6601, 0.6202], ["In", 0.1591, 0.2912, 0.8789], ["O", 0.8219, 0.9428, 0.9006], ["Y", 0.8894, 0.2017, 0.7033], ["In", 0.6799, 0.5218, 0.9388], ["In", 0.8212, 0.6403, 0.8232], ["O", 0.2025, 0.8437, 0.7873], ["In", 0.6826, 0.1001, 0.7645], ["Y", 0.0214, 0.9486, 0.8776], ["O", 0.4585, 0.2113, 0.7998], ["In", 0.3442, 0.0664, 0.7633], ["O", 0.6548, 0.4494, 0.8404], ["In", 0.2619, 0.4746, 0.7736], ["O", 0.3268, 0.1549, 0.9613], ["O", 0.5035, 0.4957, 0.9606], ["O", 0.343, 0.804, 0.8451], ["O", 0.7196, 0.845, 0.7259], ["In", 0.7192, 0.6708, 0.7013], ["In", 0.0142, 0.6691, 0.9354], ["Y", 0.6426, 0.2903, 0.7096], ["In", 0.4941, 0.7988, 0.8173], ["O", 0.3374, 0.1775, 0.6217], ["O", 0.675, 0.3174, 0.7574], ["In", 0.6837, 0.7466, 0.765], ["O", 0.8932, 0.1833, 0.7509], ["O", 0.1742, 0.9998, 0.6679], ["In", 0.3431, 0.0083, 0.6435], ["In", 0.1668, 0.1722, 0.6457], ["O", 0.8507, 0.676, 0.9595], ["In", 0.5852, 0.8908, 0.7039], ["O", 0.3117, 0.6422, 0.9611], ["O", 0.1946, 0.9127, 0.734], ["O", 0.6393, 0.6031, 0.7991], ["O", 0.4842, 0.6516, 0.8488], ["O", 0.3831, 0.7544, 0.7163], ["Y", 0.5016, 0.3587, 0.6494], ["In", 0.8329, 0.9711, 0.8238], ["Y", 0.128, 0.4508, 0.9372], ["O", 0.992, 0.3028, 0.9033], ["In", 0.8366, 0.9894, 0.6451], ["O", 0.6758, 0.4787, 0.6799], ["O", 0.0565, 0.096, 0.7199], ["In", 0.8343, 0.0017, 0.9422], ["O", 0.1006, 0.6194, 0.7454], ["O", 0.4325, 0.2398, 0.7335], ["O", 0.6613, 0.3346, 0.6216], ["O", 0.677, 0.8399, 0.6195], ["O", 0.1372, 0.4545, 0.8545], ["O", 0.4698, 0.9766, 0.7682], ["In", 0.3308, 0.5565, 0.6992], ["In", 0.9848, 0.3048, 0.8243], ["In", 0.0467, 0.9124, 0.7034], ["O", 0.5024, 0.0053, 0.6209], ["O", 0.5336, 0.3036, 0.9184], ["O", 0.9994, 0.6621, 0.6682], ["O", 0.8374, 0.3034, 0.8537], ["O", 0.8203, 0.8058, 0.8478], ["O", 0.4969, 0.9904, 0.9607], ["In", 0.6371, 0.3907, 0.8824], ["O", 0.0038, 0.9966, 0.6207], ["In", 0.978, 0.4884, 0.8771], ["O", 0.6554, 0.9554, 0.8494], ["In", 0.6377, 0.2541, 0.8242], ["Y", 0.64, 0.1922, 0.9419], ["In", 0.3057, 0.7807, 0.7543], ["In", 0.018, 0.7671, 0.7616], ["In", 0.8334, 0.4991, 0.6453], ["O", 0.6352, 0.5796, 0.898], ["O", 0.9744, 0.1228, 0.8576], ["O", 0.1954, 0.1191, 0.7737], ["O", 0.8401, 0.1637, 0.6203], ["In", 0.6727, 0.1594, 0.6436], ["O", 0.7808, 0.2347, 0.7999], ["O", 0.8318, 0.3217, 0.6679], ["In", 0.6538, 0.76, 0.8807], ["O", 0.539, 0.1816, 0.8616], ["O", 0.1805, 0.8543, 0.6198], ["O", 0.6762, 0.907, 0.7918], ["In", 0.2666, 0.2461, 0.7159], ["O", 0.6574, 0.098, 0.7199], ["O", 0.9877, 0.6502, 0.8481], ["O", 0.2679, 0.421, 0.7329], ["O", 0.9166, 0.7123, 0.7213], ["In", 0.4783, 0.4783, 0.8293], ["O", 0.307, 0.3078, 0.8481]]}, "definitions": "The barrier for holes is the channel's valence edge less the insulator's, and that for electrons is the insulator's conduction edge less the channel's. By our own rule, the glass's valence edge passes over one filled level for every 20 anions, which in oxides usually puts it 0.2 to 0.7 eV under the highest, and with nitrogen can put it further. Its conduction edge passes over up to as many empty levels that are spread over fewer than ten atoms.", "run_times": ["r²SCAN and HSE06 on the channel's crystal (4 atoms): 11 s on 16 vCPUs (Intel Xeon).", "melt, quench and vibrations of the glass with PET-MAD, 6 runs (115 atoms): 1,136 to 2,572 s each on 4 vCPUs (AMD EPYC, Intel Xeon).", "r²SCAN relaxation of the glass in the DFT code, 6 runs (115 atoms): 101 to 477 s each on 16 vCPUs (AMD EPYC, Intel Xeon).", "levels of the glass in the DFT code, once with HSE06 and twice with dielectric-dependent PBE0, 6 runs (115 atoms): 324 to 679 s each on 16 vCPUs (AMD EPYC, Intel Xeon).", "melt and quench of the insulator on the channel with PET-MAD, 10 runs (302 atoms): 774 to 1,730 s each on 16 vCPUs (AMD EPYC, Intel Xeon).", "r²SCAN relaxation of the stack in the DFT code, 10 runs (392 atoms): 399 to 1,588 s each on 16 vCPUs (AMD EPYC, Intel Xeon)."]}